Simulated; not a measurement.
{"formula": "Ca6YSe8", "space_group": "Fm-3m", "property": "optical response and colour of a metal", "method": {"name": "r²SCAN+rVV10", "program": "dft", "known_error": "In our tests on 21 metals, its reflectance near 633 nm missed the measured one by 4 percentage points in the median, but by 19 to 28 in copper, TiN and AuAl₂, and in an earlier test by 38 in VN."}, "notes": ["The spectrum is that of independent particles, without local fields or spin–orbit coupling. The free electrons' damping isn't calculated, but taken as 0.1 eV. The transitions between bands are smeared by 0.1 eV, and their lifetimes, which would smooth peaks and dips, are left out.", "A reflectance is a flat surface's at normal incidence, and the colour is that of its mirror reflection in daylight. They and ε are means over polarisations. The film is free-standing and has that mean ε, and the sunlight is AM1.5G. The sphere is far smaller than the wavelength, and a value for a range is a mean over photon energy.", "The lowest plasmon is taken as the first energy at which ε₁ rises through zero with an ε₂ under 2, or under 5 if that zero is sharp. The strongest peak of energy loss can lie far higher. Over 8 eV ε₁ often grazes zero, so the plasmon can be many eV wide, and another zero could have counted. Its energy hasn't been tested against measurement."], "values": {"unscreened_plasma_energy_of_free_electrons_eV": 1.49, "lowest_plasmon_eV": 10.2, "interband_onset_eV": null, "reflectance_percent": {"450 nm": 17, "550 nm": 14, "633 nm": 11, "650 nm": 11}, "permittivity_at_633_nm": {"ε1": 4.1, "ε2": 0.05}, "interband_ε2": {"0.5 eV": 18, "0.75 eV": 3.5, "1 eV": 2.5, "1.25 eV": 1.4, "1.5 eV": 0.14, "2 eV": 0.02, "3 eV": 0.04, "5 eV": 3.6}, "colour_CIELAB": {"L*": 44, "a*": -2, "b*": -7, "C*": 7}, "sunlight_absorbed_by_an_opaque_piece_percent": 82, "daylight_through_a_10_nm_film_percent": 95, "absorption_of_a_small_sphere_in_water_um2_per_um3": {"400 to 700 nm": 0.3, "700 to 1350 nm": 6.5}, "mean_interband_ε2_from_800_to_2500_nm": 3.7}, "structure": {"cell": {"a": 11.767}, "sites": [["Ca", "24d", 0, 0.25, 0.25], ["Y", "4a", 0, 0, 0], ["Se", "8c", 0.25, 0.25, 0.25], ["Se", "24e", 0.2429, 0, 0]], "relaxed_in": "r²SCAN+rVV10", "starting_structure": "a calculated one from the Alexandria database"}, "ground_state": {"method": "r²SCAN+rVV10", "program": "dft", "energy_above_hull_meV_per_atom": 85, "magnetic_order": "none"}, "notes_on_the_results": {"notes": ["The mean ε₁ first rises through zero at 0.95 eV, but with an ε₂ of 2.6 that is too damped to count as a plasmon. With such a loss a zero counts only if its width is under a fifth of its energy, and this one's width is 0.40 eV. The lowest zero that is sharp, or has little loss, is the plasmon at 10.20 eV.", "Up to 8 eV, the mean ε₂ of the transitions between bands has local peaks of 20 at 0.4 eV, 5.1 at 3.9 eV and 8.6 at 6.1 eV. It is already over 1 at 0.3 eV, the lowest energy that is looked at, so no onset is given. But it falls under 1 higher up. Counting only energies below 5 eV, it stays there longest from 1.30 eV, and that stretch ends at 3.43 eV. A clear window, in which it stays under 1 just above the plasmon, is looked for only where the plasmon lies under 5 eV.", "Between 0.5 and 5 eV, a small sphere of it in water absorbs with its most prominent peak at 0.81 eV, where its cross-section for each volume is 24 μm² per μm³ and ε is −2.6 + 3.3i. The sphere's plasmon needs ε₁ near −3.5 and a small ε₂.", "The remaining notes are on the crystal's structure and ground state.", "The ground state's Fermi level lies about 0.3 eV below a gap of about 2.5 eV, with 1 hole between them for every 15 atoms."]}, "run_times": {"this_property": ["r²SCAN+rVV10 single point with independent-particle optics (15 atoms, 6×6×6 k-mesh, 247 bands, k·p interpolation between the k-points): 3.4 min on 4 vCPUs (Intel Xeon)."]}}